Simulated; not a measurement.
{"material": "Hf0.5Zr0.5O2 with Al on 12.5% of the cation sites and Ta on 12.5% of the cation sites, stress-free", "wanted": "its permittivity, stiffness and piezoelectric constants", "series": ["Hf0.5Zr0.5O2 with n Al on cation sites and n Ta on cation sites, in a cell of 32 formula units, stress-free: the number n changes", "Fluorite oxides with 4 Al on cation sites and 4 Ta on cation sites, in a cell of 32 formula units, stress-free: the host changes", "Hf0.5Zr0.5O2 with 4 X on cation sites and 4 Ta on cation sites, in a cell of 32 formula units, stress-free: the element X changes"], "method": "Plane-wave PAW DFT in our DFT code, at 0 K, in a neutral periodic cell of 32 formula units, Hf12Zr12Al4Ta4O64, with a smooth cutoff centred at 570 eV (510 in HSE06). Structures were searched with the learned potential PET-MAD, and relaxed on the forces of r²SCAN+rVV10. The cations are in one fixed quasi-random arrangement. The search for the tetragonal phase leans against forms in which Hf and Zr lose their eighth bond, so such a form can lie lower. The cell's edges are relaxed and its angles held, but for the monoclinic one. Values in r²SCAN, PBEsol, LDA and HSE06 are each relaxed again in that functional, on its own lattice. Gaps are between the last filled and the first empty level on four k-points that include Γ, after a search for lower electronic states. Optical permittivities and Born charges are by perturbation theory, on k-points that our DFT code refines. The ions' harmonic response, the stiffness and the Berry phases are by finite differences on the k-point (¼, ¼, ¼), and in HSE06 on those four points.", "definitions": "Permittivities are relative and at fixed strain, stiffnesses are at fixed field, and piezoelectric constants are the proper ones. All are those of one domain, with no part from moving walls, hopping defects or a change of phase. Axes 1, 2 and 3 are x, y and z, which lie along or near each cell's a, b and c. In the polar phase a is the long axis, and c points along the polarisation as counted from the fluorite structure. The tetragonal phase has a cell like the fluorite's, and its fourfold axis is that of its largest shift, which is usually a. d33f is along c, with the plane across it clamped. A mean is a third of the trace. The effective polar frequency is that at which one vibration with all the Born charges' strength would give the ions' part of the permittivity. The shifts are means along axis 3, for a field or a strain along it, and linearity is tested only there. Coordinations are Hoppe's effective ones.", "known_errors": ["Mean errors of r²SCAN+rVV10 against measurements at room temperature, with marks that were set beforehand: monoclinic and polar fluorites' static permittivity, 17% on 4 values (mark 25%); bulk yttria-stabilised zirconia's static permittivity, 21% on 4 values (mark 20%) and 44% on 1 change with doping, which misses; doped tetragonal and cubic films' static permittivity, 41% on 6 values (mark 25%), which misses; yttria-stabilised zirconia's optical permittivity, 9% on 1 value (mark 10%).", "For HfO2 and its alloys alone, the sizes were off by these amounts: static permittivity −31 to +145% (8 values).", "For ZrO2 and its alloys alone, the sizes were off by these amounts: static permittivity −11 to +27% (6 values); optical permittivity +9% (1 value).", "Laboratories differ by up to about half on these permittivities. Stiffnesses, piezoelectric constants, strained films and uncompensated vacancies weren't checked against measurements.", "Against denser k-meshes, in one or two doped cells, the semilocal permittivities, stiffnesses and e33 moved by 0.2% at most, and the shears' e by under 2%, but the one k-point splits tetragonal HfO2's two equal principal values by up to 6%.", "In 16 polar cells VASP, along our DFT code's patterns of shifts, differed on average by 2.9% in the ions' part of ε33, 3.7% in e33 and 0.6% in C33.", "In 3 doped hafnias, the standard deviation between two or three quasi-random arrangements was 0 to 2% in the monoclinic phase's mean static permittivity, 1 to 5% in the polar one's, 18 to 39% in the tetragonal one's and 7 to 43% in e33.", "In 5 doped zirconias, the standard deviation between two or three quasi-random arrangements was 0 to 1% in the monoclinic phase's mean static permittivity, 1 to 10% in the polar one's, 2 to 7% in the tetragonal one's and 3 to 32% in e33."], "doubts": ["Some of these results are doubtful; see the notes after them."], "phases": {"polar orthorhombic (Pca2₁)": {"mean_static_permittivity": {"r²SCAN+rVV10": 24.9, "r²SCAN": 30.9, "PBEsol": 26.0, "LDA": 24.2}, "static_permittivity_11_22_33": {"r²SCAN+rVV10": [19.0, 27.3, 28.3], "r²SCAN": [19.5, 35.5, 37.7], "PBEsol": [20.2, 28.7, 29.0], "LDA": [19.8, 26.4, 26.4]}, "mean_optical_permittivity": {"r²SCAN+rVV10": 4.78, "r²SCAN": 4.7, "PBEsol": 5.22, "LDA": 5.26}, "e33_C_per_m2": {"r²SCAN+rVV10": -2.08, "r²SCAN": -2.77, "PBEsol": -2.22, "LDA": -1.5}, "e31_C_per_m2": {"r²SCAN+rVV10": -3.46, "r²SCAN": -5.6, "PBEsol": -3.55, "LDA": -2.1}, "e32_C_per_m2": {"r²SCAN+rVV10": -2.05, "r²SCAN": -2.39, "PBEsol": -2.19, "LDA": -1.49}, "e15_C_per_m2": {"r²SCAN+rVV10": -0.58, "r²SCAN": -0.86, "PBEsol": -0.5, "LDA": -0.24}, "e24_C_per_m2": {"r²SCAN+rVV10": 0.52, "r²SCAN": -0.13, "PBEsol": 0.44, "LDA": 1.08}, "d33_pm_per_V": {"r²SCAN+rVV10": -4.5, "r²SCAN": -22.8, "PBEsol": -14.9, "LDA": -2.2}, "d31_pm_per_V": {"r²SCAN+rVV10": -14.8, "r²SCAN": -270.0, "PBEsol": -32.6, "LDA": -5.1}, "d32_pm_per_V": {"r²SCAN+rVV10": -1.0, "r²SCAN": 32.7, "PBEsol": -2.1, "LDA": -1.5}, "d15_pm_per_V": {"r²SCAN+rVV10": -11.1, "r²SCAN": -230.6, "PBEsol": -15.4, "LDA": -3.1}, "d24_pm_per_V": {"r²SCAN+rVV10": 4.6, "r²SCAN": -102.2, "PBEsol": -9.8, "LDA": 15.9}, "d33f_pm_per_V": {"r²SCAN+rVV10": -6.17, "r²SCAN": -7.85, "PBEsol": -9.24, "LDA": -3.88}, "C11_C22_C33_GPa": {"r²SCAN+rVV10": [231, 366, 350], "r²SCAN": [73, 344, 318], "PBEsol": [200, 337, 314], "LDA": [329, 372, 373]}, "C23_C13_C12_GPa": {"r²SCAN+rVV10": [114, 43, 86], "r²SCAN": [114, -9, 60], "PBEsol": [92, 20, 65], "LDA": [126, 91, 124]}, "C44_C55_C66_GPa": {"r²SCAN+rVV10": [77, 54, 98], "r²SCAN": [61, 11, 67], "PBEsol": [67, 45, 92], "LDA": [68, 71, 110]}, "Hill_bulk_and_shear_moduli_GPa": {"r²SCAN+rVV10": [149, 87], "r²SCAN": [72, 39], "PBEsol": [101, 69], "LDA": [193, 95]}, "gap_eV": {"r²SCAN+rVV10": 4.09, "r²SCAN": 4.2, "PBEsol": 3.6, "LDA": 3.52}, "lattice_constants_A": {"r²SCAN+rVV10": [5.286, 4.956, 5.024], "r²SCAN": [5.374, 4.96, 5.056], "PBEsol": [5.27, 4.955, 5.017], "LDA": [5.193, 4.919, 4.966]}, "no_value": {"HSE06": "It relaxed to a structure nearer to the Pbcn phase. It ended 0.11 Å rms from the pure Pbcn phase, with 0 atoms over 0.7 Å from its sites, and 0% of the way to the monoclinic phase."}, "what_explains_them_in_r²SCAN+rVV10": {"volume_per_cation_site_A3": 32.9, "density_g_per_cm3": 8.032, "by_element": {"Al": {"coordination": 5.4, "bond_A": 1.931, "bader_charge_e": 2.6, "mean_born_charge_e": 3.38, "shift_against_O_pm_per_MV_per_cm": 0.64, "shift_against_O_pm_per_percent_of_strain": -0.75}, "Hf": {"coordination": 6.4, "bond_A": 2.112, "bader_charge_e": 2.73, "mean_born_charge_e": 5.25, "shift_against_O_pm_per_MV_per_cm": 1.03, "shift_against_O_pm_per_percent_of_strain": -1.36}, "Zr": {"coordination": 6.3, "bond_A": 2.123, "bader_charge_e": 2.69, "mean_born_charge_e": 5.29, "shift_against_O_pm_per_MV_per_cm": 1.03, "shift_against_O_pm_per_percent_of_strain": -1.33}, "Ta": {"coordination": 6.1, "bond_A": 2.016, "bader_charge_e": 3.03, "mean_born_charge_e": 6.15, "shift_against_O_pm_per_MV_per_cm": 0.87, "shift_against_O_pm_per_percent_of_strain": -1.92}, "O": {"coordination": 3.1, "bond_A": 2.077, "bader_charge_e": -1.37, "mean_born_charge_e": -2.57}}, "largest_shear_stress_that_the_held_shape_leaves_GPa": 0.8, "anions'_mean_polar_shift_A": 0.215, "effective_polar_frequency_per_cm": 295, "ions'_part_of_the_permittivity_33": {"linear": 23.5, "between fields of ±1 MV/cm": 23.5}, "with_the_ions_clamped": {"e33_C_per_m2": 0.53, "C33_GPa": 457}, "ions'_part_of_e33_C_per_m2": {"linear": -2.61, "between strains of ±0.5%": -2.63}}}, "tetragonal (P4₂/nmc)": {"mean_static_permittivity": {"r²SCAN+rVV10": 25.8, "r²SCAN": 25.1, "PBEsol": 26.0, "LDA": 26.8, "HSE06": 23.5}, "static_permittivity's_principal_values": {"r²SCAN+rVV10": [16.7, 26.8, 33.8], "r²SCAN": [16.6, 25.3, 33.6], "PBEsol": [17.7, 26.0, 34.2], "LDA": [17.5, 28.3, 34.6], "HSE06": [16.4, 22.9, 31.3]}, "mean_optical_permittivity": {"r²SCAN+rVV10": 4.76, "r²SCAN": 4.71, "PBEsol": 5.16, "LDA": 5.2, "HSE06": 4.41}, "Hill_bulk_and_shear_moduli_GPa": {"r²SCAN+rVV10": [166, 59]}, "gap_eV": {"r²SCAN+rVV10": 4.12, "r²SCAN": 4.14, "PBEsol": 3.61, "LDA": 3.59, "HSE06": 5.29}, "lattice_constants_A": {"r²SCAN+rVV10": [5.228, 5.01, 5.041], "r²SCAN": [5.254, 5.025, 5.059], "PBEsol": [5.218, 5.012, 5.045], "LDA": [5.153, 4.97, 4.995], "HSE06": [5.244, 5.023, 5.058]}, "share_of_Hf_and_Zr_with_eight_bonds_of_those_that_vacancies_allow": {"r²SCAN+rVV10": 0.33, "r²SCAN": 0.25, "PBEsol": 0.29, "LDA": 0.38, "HSE06": 0.21}, "what_explains_them_in_r²SCAN+rVV10": {"volume_per_cation_site_A3": 33.0, "density_g_per_cm3": 8.006, "by_element": {"Al": {"coordination": 4.5, "bond_A": 1.857, "bader_charge_e": 2.59, "mean_born_charge_e": 3.3, "shift_against_O_pm_per_MV_per_cm": 0.77}, "Hf": {"coordination": 6.2, "bond_A": 2.105, "bader_charge_e": 2.72, "mean_born_charge_e": 5.13, "shift_against_O_pm_per_MV_per_cm": 1.1}, "Zr": {"coordination": 6.4, "bond_A": 2.13, "bader_charge_e": 2.69, "mean_born_charge_e": 5.27, "shift_against_O_pm_per_MV_per_cm": 1.2}, "Ta": {"coordination": 5.9, "bond_A": 2.011, "bader_charge_e": 3.03, "mean_born_charge_e": 6.14, "shift_against_O_pm_per_MV_per_cm": 0.97}, "O": {"coordination": 2.9, "bond_A": 2.063, "bader_charge_e": -1.37, "mean_born_charge_e": -2.54}}, "largest_shear_stress_that_the_held_shape_leaves_GPa": 1.9, "anions'_mean_tetragonal_shift_along_a_b_c_A": [0.38, 0.0, 0.0], "effective_polar_frequency_per_cm": 284, "ions'_part_of_the_permittivity_33": {"linear": 26.9, "between fields of ±1 MV/cm": 27.0}}}, "monoclinic (P2₁/c)": {"mean_static_permittivity": {"r²SCAN+rVV10": 19.4, "r²SCAN": 20.2, "PBEsol": 20.2, "LDA": 19.1, "HSE06": 19.2}, "static_permittivity's_principal_values": {"r²SCAN+rVV10": [16.2, 20.2, 21.8], "r²SCAN": [17.2, 20.7, 22.6], "PBEsol": [16.9, 21.0, 22.7], "LDA": [15.9, 20.0, 21.5], "HSE06": [16.4, 19.7, 21.5]}, "mean_optical_permittivity": {"r²SCAN+rVV10": 4.69, "r²SCAN": 4.66, "PBEsol": 5.1, "LDA": 5.11, "HSE06": 4.36}, "Hill_bulk_and_shear_moduli_GPa": {"r²SCAN+rVV10": [208, 91]}, "gap_eV": {"r²SCAN+rVV10": 3.88, "r²SCAN": 3.94, "PBEsol": 3.35, "LDA": 3.3, "HSE06": 5.11}, "lattice_constants_A": {"r²SCAN+rVV10": [5.287, 5.054, 5.081], "r²SCAN": [5.31, 5.07, 5.086], "PBEsol": [5.273, 5.05, 5.087], "LDA": [5.219, 5.007, 5.055], "HSE06": [5.302, 5.071, 5.079]}, "what_explains_them_in_r²SCAN+rVV10": {"angles_deg": [90.0, 90.0, 98.4], "volume_per_cation_site_A3": 33.58, "density_g_per_cm3": 7.869, "by_element": {"Al": {"coordination": 5.2, "bond_A": 1.926, "bader_charge_e": 2.6, "mean_born_charge_e": 3.44, "shift_against_O_pm_per_MV_per_cm": 0.78}, "Hf": {"coordination": 6.6, "bond_A": 2.119, "bader_charge_e": 2.72, "mean_born_charge_e": 5.18, "shift_against_O_pm_per_MV_per_cm": 0.55}, "Zr": {"coordination": 6.5, "bond_A": 2.121, "bader_charge_e": 2.68, "mean_born_charge_e": 5.23, "shift_against_O_pm_per_MV_per_cm": 0.57}, "Ta": {"coordination": 6.4, "bond_A": 2.03, "bader_charge_e": 3.03, "mean_born_charge_e": 6.15, "shift_against_O_pm_per_MV_per_cm": 0.48}, "O": {"coordination": 3.2, "bond_A": 2.086, "bader_charge_e": -1.36, "mean_born_charge_e": -2.55}}, "largest_shear_stress_that_the_held_shape_leaves_GPa": 1.0, "effective_polar_frequency_per_cm": 342, "ions'_part_of_the_permittivity_33": {"linear": 15.3, "between fields of ±1 MV/cm": 15.4}}}}, "changes": {"from": "Hf0.5Zr0.5O2, stress-free", "the polar phase's mean static permittivity": {"r²SCAN+rVV10": 2.0, "r²SCAN": 7.3, "PBEsol": 1.8, "LDA": 1.5, "methods_agree_on_the_sign": "yes"}, "the polar phase's e33, in C/m²": {"r²SCAN+rVV10": -0.56, "r²SCAN": -1.4, "PBEsol": -0.78, "LDA": 0.11, "methods_agree_on_the_sign": "no"}, "the polar phase's d33 with its plane clamped, in pm/V": {"r²SCAN+rVV10": -2.29, "r²SCAN": -4.37, "PBEsol": -5.42, "LDA": 0.28, "methods_agree_on_the_sign": "no"}, "the tetragonal phase's mean static permittivity": {"r²SCAN+rVV10": -34.4, "r²SCAN": -52.2, "PBEsol": -37.4, "LDA": -19.4, "HSE06": -39.4, "methods_agree_on_the_sign": "yes"}, "the monoclinic phase's mean static permittivity": {"r²SCAN+rVV10": 0.9, "r²SCAN": 1.4, "PBEsol": 0.8, "LDA": 0.6, "HSE06": 1.1, "methods_agree_on_the_sign": "yes"}}, "r²SCAN+rVV10_structure_of_the_polar_phase": {"cell_A": [[10.572, 0.0, 0.0], [0.0, 9.911, 0.0], [0.0, 0.0, 10.048]], "fractional_positions": {"Al": "0.9633 0.9974 0.9912; 0.5317 0.7415 0.7230; 0.4720 0.5061 0.4844; 0.1922 0.2261 0.0015", "Hf": "0.9854 0.9891 0.5066; 0.0173 0.7644 0.2505; 0.9920 0.4939 0.5022; 0.0161 0.2512 0.7580; 0.7322 0.7490 0.4983; 0.7399 0.2559 0.5004; 0.5147 0.7609 0.2516; 0.4838 0.4964 0.9964; 0.5180 0.2645 0.7487; 0.2721 0.0032 0.2426; 0.2321 0.7618 0.0069; 0.2376 0.7626 0.5040", "Zr": "0.0120 0.7630 0.7571; 0.9855 0.4919 0.9990; 0.0211 0.2492 0.2517; 0.7561 0.9889 0.7522; 0.7699 0.9904 0.2491; 0.7278 0.7582 0.9968; 0.7717 0.4945 0.2531; 0.7340 0.2562 0.0085; 0.4850 0.9974 0.9904; 0.4868 0.9840 0.5115; 0.2642 0.9941 0.7574; 0.2403 0.2593 0.5077", "Ta": "0.7692 0.4892 0.7498; 0.5183 0.2664 0.2590; 0.2884 0.5054 0.7425; 0.2692 0.4878 0.2479", "O": "0.8529 0.8574 0.8753; 0.8851 0.8520 0.6264; 0.8641 0.8532 0.3762; 0.9003 0.8677 0.1218; 0.9311 0.5862 0.8190; 0.8187 0.5849 0.5783; 0.9356 0.5950 0.3291; 0.8155 0.5929 0.0722; 0.8530 0.3586 0.8721; 0.9001 0.3597 0.6292; 0.8668 0.3576 0.3791; 0.8958 0.3573 0.1265; 0.9267 0.0897 0.8309; 0.8195 0.0909 0.5789; 0.9305 0.0922 0.3345; 0.8186 0.0901 0.0720; 0.5959 0.8725 0.8661; 0.6348 0.8756 0.6256; 0.6152 0.8968 0.3752; 0.6405 0.8943 0.1223; 0.6838 0.6473 0.8081; 0.5658 0.6408 0.5636; 0.6829 0.6604 0.3182; 0.5640 0.6577 0.0744; 0.6148 0.3987 0.8792; 0.6625 0.3768 0.6426; 0.5983 0.3935 0.3933; 0.6432 0.3923 0.1363; 0.6707 0.1480 0.8410; 0.5763 0.1508 0.5805; 0.6843 0.1697 0.3174; 0.5631 0.1638 0.0888; 0.3436 0.8741 0.8910; 0.3929 0.8431 0.6370; 0.3651 0.8634 0.3777; 0.3960 0.8666 0.1276; 0.4359 0.6126 0.8139; 0.3218 0.5887 0.5689; 0.4296 0.5921 0.3246; 0.3152 0.5902 0.0817; 0.3622 0.3738 0.8650; 0.4083 0.3728 0.6151; 0.3596 0.3615 0.3713; 0.4108 0.3747 0.1412; 0.4313 0.0991 0.8184; 0.3234 0.0904 0.5760; 0.4386 0.1085 0.3280; 0.3117 0.1115 0.0735; 0.0925 0.8871 0.8994; 0.1361 0.8922 0.6361; 0.1124 0.8863 0.3877; 0.1555 0.8763 0.1476; 0.1841 0.6419 0.8249; 0.0732 0.6588 0.5758; 0.1894 0.6456 0.3240; 0.0695 0.6497 0.0799; 0.1023 0.3669 0.9008; 0.1535 0.3962 0.6446; 0.1196 0.3958 0.3797; 0.1652 0.3648 0.1360; 0.1802 0.1534 0.8337; 0.0728 0.1575 0.5805; 0.1817 0.1528 0.3367; 0.0598 0.1325 0.0776"}}, "notes_on_the_results": {"doubts": ["In r²SCAN the polar cell lies 29% of the way from the pure phase to the monoclinic phase, so its piezoelectric constants can be far from an undistorted one's.", "The polar phase's softest strain has a modulus of 47 GPa in r²SCAN+rVV10, 3 GPa in r²SCAN, 18 GPa in PBEsol and 66 GPa in LDA, so the constants d that involve it are uncertain.", "The methods disagree widely on the polar phase's e33, in C/m²: from -2.77 to -1.5.", "In every method the tetragonal cell has distorted with the cell's own period, and only 21 to 38% of the Hf and Zr that could have eight bonds keep them. That can halve its permittivity."]}, "run_times": ["one phase's search with PET-MAD, and its r²SCAN+rVV10 relaxations in our DFT code, 6 runs (96 atoms): 213 to 622 s each on 8 vCPUs (AMD EPYC).", "r²SCAN+rVV10 relaxations and responses to fields and strains, for 3 phases, in our DFT code (96 atoms): 3,999 s on 16 vCPUs (AMD EPYC).", "the phases relaxed again in r²SCAN, in our DFT code, with steps from PET-MAD (96 atoms): 340 s on 8 vCPUs (AMD EPYC).", "r²SCAN relaxations and responses to fields and strains, for 3 phases, in our DFT code (96 atoms): 1,931 s on 16 vCPUs (AMD EPYC).", "the phases relaxed again in PBEsol, in our DFT code, with steps from PET-MAD (96 atoms): 181 s on 8 vCPUs (AMD EPYC).", "PBEsol relaxations and responses to fields and strains, for 3 phases, in our DFT code (96 atoms): 1,357 s on 16 vCPUs (AMD EPYC).", "the phases relaxed again in LDA, in our DFT code, with steps from PET-MAD (96 atoms): 226 s on 8 vCPUs (AMD EPYC).", "LDA relaxations and responses to fields and strains, for 3 phases, in our DFT code (96 atoms): 1,175 s on 16 vCPUs (AMD EPYC).", "HSE06 relaxations and responses to fields and strains, for 3 phases, in our DFT code (96 atoms): 508 s on one H200."]}